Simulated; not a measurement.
{"formula": "Ag3AmF8", "space_group": "C2/m", "property": "refractive index and optical absorption", "method": {"name": "r²SCAN by independent particles, moved to HSE06's gap, without excitons, local fields, phonons or spin–orbit coupling", "program": "dft"}, "notes": ["Optical spectrum by independent particles, in the DFT code with r²SCAN, without excitons, local fields, phonons or spin–orbit coupling. Every transition is moved up by 0.81 eV, which makes the least direct gap 0.88 eV, as in HSE06. That is also its band gap.", "The remaining notes are on the crystal's structure and ground state.", "Nearly all the compounds of Am from which the hull is built are copies of like elements' compounds, so a missing competing phase is likelier than usual.", "A partly filled 5f shell has several states in r²SCAN, and a calculation can end in one that is up to 0.1 eV per atom above the lowest, with another gap and another ranking of the magnetic orders. An order of the 5f electrons can distort a crystal far more here than it really does: in our tests it strained a cubic one by 3.5%. In our tests against measurement, r²SCAN bound trivalent americium too weakly, by about 0.8 eV for each Am atom, and tetravalent by 0.4. So it can make americium divalent where it really isn't.", "The ground state's moments on americium are the spins alone, without the orbital moments that spin–orbit coupling brings. In trivalent americium, the usual kind, the orbital moment cancels the spin, so americium may really have no moment.", "r²SCAN puts the filled 5f levels of americium too high and the empty ones too low, so the real gap may be much wider than r²SCAN's, as it was by 1.5 to 2 eV in our tests of three dioxides.", "r²SCAN can choose the wrong magnetic order, or give one to a crystal that really has none."], "caution": "Some of these results are doubtful; see the notes after them.", "structure": {"cell": {"a": 8.222, "b": 7.508, "c": 5.691, "beta": 91.95}, "sites": [["Ag", "2a", 0, 0, 0], ["Ag", "4f", 0.25, 0.25, 0.5], ["Am", "2b", 0, 0.5, 0], ["F", "4i", 0.2719, 0, 0.7956], ["F", "4i", 0.3181, 0, 0.2722], ["F", "8j", 0.024, 0.2323, 0.227]], "relaxed_in": "r²SCAN", "starting_structure": "a guess, made by putting other elements into another crystal's structure, with its cell estimated from like compounds, by learned potentials and a fit to DFT's volumes"}, "values": {"refractive_index_at_589_nm": null, "onset_of_direct_absorption_at_1_per_μm_eV": null}, "ground_state": {"method": "r²SCAN", "program": "dft", "energy_above_hull_meV_per_atom": 0, "magnetic_order": "antiferromagnetic", "kind_of_order_is_decided_in_this_method": false}, "notes_on_the_results": {"notes": ["The unshifted direct gap is under 0.15 eV. The dipoles grow as one over that gap, and a shift doesn't shrink them, so the absorption near the edge can be far too high. So none of the figures in these notes is given as a value.", "The transition across r²SCAN's least direct gap is weak: its Kane energy 2|p|²/m is 0.08 eV, as a mean over polarisations. No transition at that point up to 3.0 eV higher has a mean Kane energy of 1 eV. But absorption is strong just above that gap, from transitions at other k-points, so this one doesn't describe the edge, which is given no Kane energy.", "Averaged over polarisations, absorption reaches 1 per μm (10⁴ cm⁻¹) at 0.88 eV, which is at the band gap of 0.88 eV, and 10 per μm at 0.90 eV. At 589 nm (2.10 eV) it is 13 per μm.", "Some polarisation reaches 1 per μm at 0.88 eV, and at 1.04 eV all of them do, a spread of 0.16 eV. The first polarisation lies at 37° from c and the last at 32° from a, 87° apart.", "Up to 8 eV, the mean ε₂, smoothed by 0.1 eV, has peaks of 13 at 1.2 eV, 2.5 at 2.3 eV and 1.5 at 4.3 eV.", "With the ions held, the mean permittivity is 7.67 in the static limit, for a long-wave index of 2.77 and a birefringence of 1.318. At 589 nm the mean refractive index is 1.47 (1.25 at 23° from a, 1.54 at 24° from c and 1.64 along b), with a birefringence of 0.386. That photon's energy lies above the direct gap, so the index there is the real part of a complex one, and can change fast with the wavelength. The mean index rises by 0.1232 from 656 to 486 nm, for an Abbe number of 3.9, which doesn't count, since the crystal absorbs at or near those wavelengths.", "Sunlight (AM1.5G) offers 52.1 mA/cm² above the band gap of 0.88 eV, of which a film 500 nm thick on a mirror, with no reflection at its front, absorbs 51.7. With only the radiative loss of a perfect absorber with that gap, the film's efficiency would be 28.4%.", "The shift exceeds the gap that it corrects, so the strength of the absorption near the edge is uncertain. In a magnet one shift for all transitions is crude, and those within an ion's own shell, which colour many such crystals, are missing. With Am, spin–orbit coupling could lower the edge by anything from almost nothing to about 1.2 eV, and no value from this spectrum is corrected for that. If p, d or f levels of Am form a band edge, spin–orbit coupling mixes them, which can brighten a weak or forbidden transition, though not one that parity forbids, and can shrink the spread between polarisations. r²SCAN misplaces the f levels of Am, so the transitions from or to them are unreliable.", "The remaining notes are on the crystal's structure and ground state.", "The crystal's relaxation began in space group Pm-3m with 12 atoms in the primitive cell, and didn't keep that symmetry.", "The magnetic order is undecided, since the states that were compared may fill their orbitals differently."], "on_the_method": {"known_error": "Our tests don't cover a spectrum that fails its checks."}}, "run_times": {"this_property": ["HSE06 single point with band energies, 3 runs (24 atoms, 3×3×3 k-mesh, bands at 5 k-points, spin-polarised): 8.9 to 11 min each on 16 vCPUs (Intel Xeon), summing to 30 min.", "PBEsol+U single point, 2 runs (24 atoms, 2×2×2 k-mesh, spin-polarised): 16 to 41 s each on 4 vCPUs.", "PBEsol+U search for the lowest filling of the orbitals (24 atoms, 2×2×2 k-mesh, spin-polarised, light settings): 72 s on 4 vCPUs (AMD EPYC).", "r²SCAN single point with independent-particle optics, 2 runs (24 atoms, 288 k-points, spin-polarised): 2.5 min (1 k-point for the optics, 52 empty bands) and 69 min (99 empty bands, k·p interpolation between the k-points) on 16 vCPUs (Intel Xeon).", "Together these used 27 vCPU-hours."]}}